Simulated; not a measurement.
{"formula": "K2Pb(OH)6", "space_group": "R-3", "property": "point defect", "of": {"defect": "Cl on O's site"}, "method": {"name": "r²SCAN supercell at one k-point, searched from several starting structures in PBEsol, corrected for its size, and set against HSE06's band edges", "program": "VASP 6.6.1, with our DFT code for the band edges and the permittivity, and pydefect 0.10.1 for the correction"}, "notes": ["Charges from +1 to −1 were calculated, in a supercell of 105 atoms whose images lie 11.0 Å apart. There, at one mean-value k-point, away from Γ, VASP relaxed eleven defect structures with PBEsol, and then, with r²SCAN, the best at each charge that the defect held. A relaxation stops, often at its first step in the second functional, once it is predicted to gain under 4 meV more in the first or 8 meV in the second, and that gain is counted. One that runs out of steps may have up to 50 meV left. The size correction (after Kumagai and Oba) uses a static permittivity of 7.0 to 7.9 by axis.", "Only the nearest neighbours are listed, so longer bonds may be left out. In such a compound of Pb, HSE06's gap may be too wide as well as too narrow, and the levels' depths err with it. The edges' error also passes into the formation energies of charged states, and of those with a shallow or localised carrier.", "The remaining notes are on the crystal's structure and ground state.", "The gap in r²SCAN is typically 20 to 30% too narrow, by our tests."], "caution": "Some of these results are doubtful; see the notes after them.", "structure": {"cell": {"a": 6.641, "c": 12.839}, "sites": [["K", "6c", 0, 0, 0.2875], ["Pb", "3a", 0, 0, 0], ["O", "18f", 0.0293, 0.4472, 0.762], ["H", "18f", 0.0018, 0.449, 0.1953]], "relaxed_in": "r²SCAN", "starting_structure": "a calculated one from the Materials Project"}, "values": {"host_band_gap_eV": 3.79, "stable_charges": null, "transition_levels": [{"charges": "+1/0", "above_valence_band_eV": null, "below_conduction_band_eV": null}, {"charges": "0/-1", "above_valence_band_eV": null, "below_conduction_band_eV": null}], "formation_energy_with_fermi_level_at_valence_band_top_eV": {"+1": -0.94, "0": null, "-1": 5.43}, "formation_energy_with_fermi_level_in_mid_gap_eV": null, "growth_for_these_energies": {"chemical_potentials_from_elements_at_0_K_eV": {"Cl": -1.95, "O": -0.88}, "in_equilibrium_with": ["solid KOH·H₂O from the Materials Project", "solid KCl from the Materials Project", "solid PbO from the Materials Project", "solid Pb₃O₂(OH)₂ from the Materials Project"]}, "unpaired_electrons": {"+1": 0, "0": 1, "-1": 0}}, "ground_state": {"method": "r²SCAN", "program": "our DFT code", "energy_above_hull_meV_per_atom": 0, "magnetic_order": "none"}, "notes_on_the_results": {"notes": ["Aligned by the mean electrostatic potential, HSE06's valence-band top lies 0.69 eV below r²SCAN's, and its conduction-band bottom 0.31 eV above r²SCAN's, whose gap is 2.79 eV with the supercell's settings. These values leave out spin–orbit coupling, which hardly changes the ground state's gap. Unless it is said below, a deep level stays put while those edges move, so its depth changes by that edge's shift.", "The charges' crossing (+1/−1) lies 3.19 eV above the valence-band top.", "At a charge of +1, it has 2 H at 2.03 to 2.08 Å and 1 Pb at 2.63 Å, where O had 2 H at 0.98 to 1.84 Å and 1 Pb at 2.18 Å, and one H atom has moved 1.2 Å away from the defect's site. At a charge of −1, it has 3 H at 1.96 to 2.86 Å and 1 Pb at 2.86 Å, where O had 2 H at 0.98 to 1.84 Å and 1 Pb at 2.18 Å, and lies 0.4 Å off the site, and one H atom has moved 1.2 Å away from the defect's site. At a charge of 0 the defect has the localised electron. 29% of its orbital is on one Pb, with 55% in all on five O nearby. The Pb's 5 bonds to O, of 2.14 to 2.18 Å, lengthen by between 0.13 and 0.17 Å, and its bond to Cl, of 2.63 Å, lengthens by 0.14 Å.", "By these energies the crystal can't form from H₂ and O₂ at 1000 K and 1 bar (−0.71 eV for H and −1.10 eV for O), so the growth that needs the least of those gases is taken, whether or not it is the best.", "The following capture's numbers are only for information, and aren't settled, since the energy of one of its two charges isn't. At a charge of 0 the defect can capture a hole from the valence-band top, which frees 2.61 eV. The atoms then move, by 2.4 amu^½ Å in mass-weighted distance, and give 1.26 eV to phonons, so the emission peaks at 1.34 eV. Of that relaxation, 0.38 eV is the correction for the cell's size, mostly for the ions' polarisation beyond it. The motion and its forces are only those within the cell. By the forces that set off that motion, the phonons' mean energy is 85 meV, and so the Huang–Rhys factor is 15. That makes the band 0.77 eV wide at half its height in the cold, and 0.80 eV at 300 K. The two states' parabolas cross 0.36 eV up, which is the classical barrier to capture without light. Any error in HSE06's gap passes into these energies.", "At a charge of 0 the electron is loosely trapped. In our tests such ones came out up to 1.1 eV deeper than in HSE06, so that charge's energy and levels aren't settled. That charge may be the lowest in mid-gap, so the energy there isn't settled.", "These numbers aren't settled, and are only for information. The charges that came out stable are +1, 0 and −1. With the Fermi level at the valence-band top, the formation energy came out at 1.66 eV at a charge of 0. A localised carrier's energy is from an orbital of the distorted cell without it, and moves with its band edge from r²SCAN to HSE06. Counted from the valence-band top, the runs put the level (+1/0) at 2.61 eV and the level (0/−1) at 3.77 eV. In mid-gap the formation energy came out at 0.95 eV.", "With the Fermi level less than 0.94 eV above the valence-band top its energy is below zero, so it would form until it had pushed the Fermi level back. The supercell's shape and volume were held, and the strain around this Cl reaches its images, so the formation energies may be too high or too low."], "on_the_method": {"known_error": "Twenty donors' levels were 0.15 eV from measured ones on average, but the seven deeper than 0.1 eV were 0.4 off and the worst 1.4; formation energies were 0.5 eV off for Schottky and Frenkel pairs, nearly all in halides, and a like calculation of neutral oxygen vacancies was 0.8 eV off."}}, "run_times": {"this_property": ["Our DFT code, r²SCAN single point (15 atoms, 4×4×4 k-mesh): 5 s on 4 vCPUs (Intel Xeon).", "Our DFT code, HSE06 single point (15 atoms, 4×4×4 k-mesh): 23 s on 16 vCPUs (Intel Xeon).", "Our DFT code, r²SCAN single point with band energies (15 atoms, 5×5×5 k-mesh, bands at 4 k-points): 9 s on 4 vCPUs (Intel Xeon).", "Our DFT code, r²SCAN DFPT Γ-point phonons, permittivity and Born charges with their ground state (15 atoms, 80 k-points, further k-points of its own for the field's response): 22 s on 16 vCPUs (AMD EPYC).", "pydefect, finite-size charge corrections, 17 runs: 2 to 4 s each on 4 vCPUs (AMD EPYC), summing to 48 s.", "Its runs, timed or not, include those on the perfect crystal, and any on an element, but not those behind its hull of competing phases."]}}